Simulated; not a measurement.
{"formula": "MnGe2O6", "space_group": "P4_2/mnm", "property": "magnetocrystalline anisotropy and orbital moments", "method": {"name": "r²SCAN with spin–orbit coupling, in the projected form, by second variation, without the spins' canting", "program": "dft", "known_error": "On insulators with first-row d³ or high-spin d⁵ ions in our tests, it missed the measured anisotropy by up to 0.35 meV per magnetic atom. On eight of those in the DFT code, second variation missed by up to 0.13 meV, which was half of that crystal's measured value, and gave the wrong sign for one with a tiny anisotropy. r²SCAN has no unique form for spins that can tilt. On 60 random magnets with small cells, in the DFT code but with older PAW data and coarser k-meshes, the spin–orbit part in its multicollinear form, which we trust less, differed from the projected form's by a median of 21%, and had the other sign for 6."}, "notes": ["These values belong to the calculated collinear order, which may well not be the real one, and another order would have others.", "The anisotropy is for 0 K, and includes the dipolar energy. We haven't tested the orbital moments against measurements.", "The remaining notes are on the crystal's structure and ground state.", "In our tests on oxides, the gap in r²SCAN with a U missed measured ones by 0.5 eV on average, and was about as often too wide as too narrow.", "r²SCAN+U can choose the wrong magnetic order, or give one to a crystal that really has none."], "caution": "Some of these results are doubtful; see the notes after them.", "values": {"anisotropy_constant_MJ_per_m3": -0.15, "anisotropy_energy_meV_per_magnetic_atom": -0.079, "easy_plane_at_right_angles_to": "c", "direction_is_clear_of_the_known_error": false, "field_that_turns_it_out_of_the_plane_T": 0.91, "spin_magnetisation_T": 0.42, "orbital_moments_μB": {"spins along c": {"Mn": -0.014}, "spins along a": {"Mn": -0.015}}}, "structure": {"cell": {"a": 4.403, "c": 8.645}, "sites": [["Mn", "2a", 0, 0, 0], ["Ge", "4e", 0, 0, 0.3334], ["O", "4f", 0.3065, 0.3065, 0], ["O", "8j", 0.3059, 0.3059, 0.3322]], "relaxed_in": "r²SCAN+U (U = 1.7 eV on Mn)", "starting_structure": "a calculated one from the Alexandria database"}, "ground_state": {"method": "r²SCAN+U", "program": "dft", "energy_above_hull_meV_per_atom": 0, "magnetic_order": "ferromagnetic"}, "notes_on_the_results": {"notes": ["Spin–orbit coupling is added to the collinear state by second variation. In r²SCAN the spin moments within atomic spheres are Mn 2.50 μB. This calculation leaves out the U, so its moments and gap differ from the ground state's. Without spin–orbit coupling, and on a rough k-mesh, the gap is about 1.4 eV.", "The spins come out lying in the plane at right angles to c. Along c they cost 0.079 meV per magnetic atom more, so K = −0.151 MJ/m³. In our tests on insulators semilocal functionals have missed by as much as this K, so which direction is easiest is in some doubt.", "In meV per magnetic atom, the energy along a less that along c is made of −0.079 from spin–orbit coupling in second variation and +0.000 from the dipolar fields between the atoms (without a sample's shape). Half the change in each element's spin–orbit energy is Mn −0.073, Ge +0.000, O −0.007. That splits what two elements cause together equally between them, and would add up to the first part if second order were exact.", "Orbital moments are means over a site's atoms, projected on orthogonalised (Löwdin) atomic orbitals, in second variation, and positive where parallel to the atom's spin.", "As a magnet it has no easy axis, and so no magnetic hardness.", "The dipolar part is summed over the spin density of the run without spin–orbit coupling. It leaves out each atom's field on itself, taking an atom to be all the points that lie nearest to it. With touching spheres as the atoms, it would be −0.006 meV per magnetic atom, in place of +0.000.", "In its projected form, r²SCAN sees the spin density only along the direction that is being tested, so a tilt of the spins away from that direction has no exchange field. Symmetry lets the spins cant when they lie along some of these directions. The projected form leaves out the energy of that canting, which can exceed the whole anisotropy, and reverse its sign. Second variation in the multicollinear form, which includes canting but can also give an ion a false anisotropy, above all one of spin ½, would make the whole energy along a less that along c −0.097 meV per magnetic atom, in place of −0.079.", "The finest k-mesh has 600 points, with a smearing of 0.05 eV. The directions are compared by their free energies at that smearing. The PAW data and the cutoff, of 594 eV, are the defaults of the DFT code.", "The remaining notes are on the crystal's structure and ground state.", "The gap depends on the magnetic order: on the k-points of the final runs in r²SCAN+U, an order with opposed spins at +0.8 meV per Mn has a gap about 0.4 eV wider than the given order's."]}, "run_times": {"this_property": ["r²SCAN single point (18 atoms, 75 k-points, spin-polarised): 20 s on 4 vCPUs (Intel Xeon).", "NumPy and SciPy, dipolar sum over the spin density: 20 s on 4 vCPUs (Intel Xeon).", "r²SCAN single point with force-theorem magnetic anisotropy, continued from the converged state, 2 runs (18 atoms, 75 k-points, 600-point k-mesh for the non-self-consistent bands, spin-polarised): 3.2 to 4.2 min each on 4 vCPUs (Intel Xeon).", "Together these used 33 vCPU-minutes."]}}